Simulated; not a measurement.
{"material": "amorphous SiO₂ on monolayer WSe₂", "family": "amorphous insulators on monolayer channels", "design": {"channel": "WSe2", "host": "Si", "guest": null, "share": 0.3, "nitrogen": 0}, "what": "one periodic stack of amorphous SiO₂ and monolayer WSe₂, with two interfaces", "formula": "W12H8O96Se24Si46", "method": "A stack is periodic, with one perfect trigonal prismatic sheet of 12 formula units between the two faces of a film of the insulator. The film was melted and quenched alone by the learned potential PET-MAD, with every mass set to 25 u, and four hydrogens on each face, which extra anions balance (two H₂O in an oxide). Restraints kept it within 21 Å, the anions apart, and each hydrogen on an anion near its face. That potential, with D3's dispersion, laid the sheet on the film and set the stack's height. Then r²SCAN+rVV10 relaxed its atoms for up to about eight steps at Γ, and r²SCAN at one other k-point lined up the sheet and the film's middle by the potentials at their atoms. The insulator's edges are medians over 6 cells of the glass alone, which PET-MAD quenched and r²SCAN relaxed. They are from PBE0 with 1/ε∞ of exact exchange, in one snapshot of PET-MAD's zero-point and 300 K vibrations. The sheet is cut from the 2H crystal, as r²SCAN+rVV10 relaxes that. Its edges are the free sheet's in HSE06, each moved as spin–orbit coupling moves r²SCAN's. The code is our DFT code, but for the crystal, the spin–orbit shifts and the glass's ε∞, which are VASP's.", "check_against_measurements": {"summary": "This method failed its check, against 20 barriers for holes by photoemission on MoS₂ and WS₂ of one or more layers. A change of insulator was 1.31 eV off (root mean square), where 0.5 was allowed and predicting no change gives 1.28. The values were 1.0 eV off, and the worst, one each of TiO₂ and ZnO, 2.5 eV. Three changes of channel on silica were 0.95 eV off, against 0.57. Six conduction edges by internal photoemission were from 0.4 eV too low to 1.4 eV too high. These figures are from before hydrogen was tethered to the anions in the melt. The channel's gap, which the barrier for electrons subtracts, is unchecked, as are the density, the permittivity and the bonds.", "properties": {}}, "caveats": ["The barriers rest on the dipoles of the film's faces, which the potential and the assumed amount of hydrogen set, and the standard errors leave that out. The potential feels no long-range field, and nothing keeps a film unpolarised. So a stack's barriers are for the film's middle, between faces whose own can differ by 2 eV. An insulator that is grown on a sheet may meet it quite differently, and its screening of the sheet's gap isn't included.", "A stack has a gap if r²SCAN gives it over 0.3 eV at its one k-point. The others are averaged in, and the mean is unsound if they are the majority.", "By our own rule, a cell is partly crystallised if its cations' strongest Bragg peak is over half a perfect crystal's. Glassy ones have 0.15 to 0.4 of it, and some lie between.", "The hybrid's gaps of these glasses can miss those of real films by about 2 eV either way. Silica's is 9.9 eV against a measured 8.9 (Afanas'ev and Stesmans, 2000).", "The quick quench leaves defects in some films, such as molecules of water, or silicon with under four anions."], "against_photoemission": "In this design's estimate for four sheets, against channels of more than one layer, the insulator's conduction edge over the channel's valence edge is 0.70 eV below one group's measured value.", "this_stack": {"electron_barrier_ev": 2.617, "hole_barrier_ev": 5.449, "r2scan_gap_at_one_k_point_ev": 2.299}, "mean_of_all_stacks": {"electron_barrier_ev": 2.394, "hole_barrier_ev": 5.673, "percent_with_a_gap": 93.75}, "partly_crystallised": false, "strongest_bragg_peak_of_the_cations": 0.2, "closest_pair_across_without_hydrogen": {"atoms": "Se–O", "angstrom": 3.0}, "hydrogens_on_no_anion": 0, "quench_ps": 13.8, "structure_from_learned_potential": {"lattice_angstrom": [[11.424, 0.0, 0.0], [-5.712, 9.894, 0.0], [0.0, 0.0, 27.77]], "sites_fractional": [["W", 0.1422, 0.6336, 0.0502], ["Se", 0.809, 0.3006, 0.9899], ["Se", 0.8081, 0.3005, 0.1098], ["W", 0.3092, 0.9668, 0.0504], ["Se", 0.9756, 0.6338, 0.9901], ["Se", 0.9752, 0.6328, 0.1099], ["W", 0.1414, 0.1333, 0.0506], ["Se", 0.8094, 0.8002, 0.9901], ["Se", 0.8085, 0.7996, 0.1099], ["W", 0.3084, 0.4682, 0.0503], ["Se", 0.976, 0.1338, 0.9903], ["Se", 0.975, 0.1341, 0.1102], ["W", 0.4758, 0.8006, 0.0501], ["Se", 0.142, 0.4673, 0.9902], ["Se", 0.1416, 0.4673, 0.1104], ["W", 0.4752, 0.2997, 0.0499], ["Se", 0.1419, 0.9662, 0.991], ["Se", 0.1422, 0.9668, 0.1102], ["W", 0.642, 0.6334, 0.0499], ["Se", 0.3084, 0.3009, 0.9909], ["Se", 0.3089, 0.3009, 0.1099], ["W", 0.809, 0.9671, 0.0501], ["Se", 0.4757, 0.634, 0.9901], ["Se", 0.476, 0.6341, 0.11], ["W", 0.6424, 0.1337, 0.0499], ["Se", 0.3092, 0.8006, 0.9903], ["Se", 0.3091, 0.8002, 0.1102], ["W", 0.8085, 0.4669, 0.05], ["Se", 0.4752, 0.1331, 0.9901], ["Se", 0.4761, 0.1339, 0.1101], ["W", 0.9753, 0.7996, 0.0503], ["Se", 0.6418, 0.4661, 0.9902], ["Se", 0.6404, 0.466, 0.109], ["W", 0.9753, 0.3008, 0.0502], ["Se", 0.6427, 0.967, 0.9901], ["Se", 0.6425, 0.9674, 0.11], ["Si", 0.7881, 0.5694, 0.3384], ["O", 0.2312, 0.2874, 0.633], ["O", 0.0759, 0.4288, 0.4501], ["Si", 0.0584, 0.6825, 0.6696], ["Si", 0.149, 0.4182, 0.322], ["O", 0.7685, 0.775, 0.7904], ["O", 0.652, 0.478, 0.6998], ["O", 0.2713, 0.5386, 0.6091], ["O", 0.7813, 0.5696, 0.5952], ["Si", 0.7237, 0.3044, 0.7879], ["O", 0.3899, 0.7854, 0.2918], ["O", 0.8447, 0.1814, 0.7282], ["O", 0.2551, 0.6962, 0.5456], ["Si", 0.7851, 0.832, 0.4472], ["O", 0.8818, 0.7646, 0.4437], ["Si", 0.7381, 0.2408, 0.5225], ["Si", 0.7007, 0.4071, 0.6001], ["O", 0.8088, 0.0272, 0.8037], ["O", 0.5136, 0.257, 0.3306], ["Si", 0.7779, 0.4328, 0.2397], ["Si", 0.5673, 0.6269, 0.5088], ["Si", 0.9923, 0.0754, 0.5078], ["O", 0.5215, 0.7742, 0.6404], ["O", 0.7283, 0.2275, 0.3118], ["Si", 0.915, 0.1807, 0.5963], ["O", 0.9396, 0.8387, 0.5821], ["O", 0.6034, 0.1113, 0.5016], ["O", 0.0442, 0.7361, 0.5244], ["O", 0.8893, 0.3956, 0.2207], ["O", 0.7391, 0.7494, 0.6398], ["O", 0.1119, 0.6044, 0.7042], ["Si", 0.1718, 0.3669, 0.4728], ["Si", 0.2903, 0.5749, 0.5514], ["O", 0.2704, 0.2964, 0.4825], ["O", 0.341, 0.9129, 0.3616], ["O", 0.1815, 0.3032, 0.3405], ["Si", 0.7866, 0.4665, 0.694], ["O", 0.3895, 0.9203, 0.6529], ["O", 0.1384, 0.1555, 0.7145], ["O", 0.5743, 0.2021, 0.4159], ["O", 0.7589, 0.7503, 0.2313], ["Si", 0.2943, 0.5906, 0.3994], ["O", 0.9417, 0.6923, 0.8537], ["Si", 0.4821, 0.8631, 0.6736], ["O", 0.3838, 0.7457, 0.717], ["O", 0.7762, 0.38, 0.6461], ["O", 0.5308, 0.474, 0.4974], ["O", 0.7751, 0.5357, 0.2005], ["Si", 0.9719, 0.7062, 0.4188], ["O", 0.0137, 0.9925, 0.785], ["O", 0.089, 0.0055, 0.5123], ["Si", 0.3304, 0.1889, 0.8453], ["O", 0.6309, 0.7211, 0.4619], ["O", 0.5219, 0.6601, 0.271], ["O", 0.0455, 0.2398, 0.7873], ["O", 0.229, 0.1225, 0.8901], ["Si", 0.6811, 0.7349, 0.2829], ["O", 0.2219, 0.4566, 0.6954], ["Si", 0.6116, 0.6739, 0.7754], ["O", 0.8795, 0.3484, 0.3864], ["O", 0.3775, 0.9698, 0.454], ["O", 0.0262, 0.3201, 0.6238], ["O", 0.7659, 0.8856, 0.3958], ["Si", 0.8842, 0.184, 0.7848], ["O", 0.4561, 0.3338, 0.8609], ["O", 0.3518, 0.0189, 0.7329], ["Si", 0.2869, 0.8538, 0.4154], ["O", 0.4936, 0.532, 0.6458], ["O", 0.9279, 0.6813, 0.3621], ["O", 0.3022, 0.487, 0.4365], ["O", 0.5899, 0.6864, 0.719], ["O", 0.2569, 0.5154, 0.2808], ["Si", 0.5196, 0.4137, 0.6658], ["O", 0.8147, 0.2016, 0.5621], ["O", 0.4418, 0.2114, 0.4908], ["O", 0.8205, 0.5039, 0.2924], ["O", 0.8327, 0.2717, 0.8138], ["O", 0.4188, 0.8941, 0.796], ["Si", 0.2311, 0.5844, 0.7218], ["O", 0.1411, 0.8389, 0.6845], ["Si", 0.2899, 0.9674, 0.6791], ["O", 0.036, 0.2064, 0.4754], ["O", 0.8233, 0.078, 0.6395], ["O", 0.5644, 0.5244, 0.7942], ["O", 0.4885, 0.0444, 0.2853], ["O", 0.6963, 0.3377, 0.5509], ["Si", 0.1515, 0.7397, 0.5649], ["Si", 0.7894, 0.714, 0.5897], ["Si", 0.4203, 0.3337, 0.471], ["O", 0.8012, 0.3965, 0.7419], ["Si", 0.5968, 0.4564, 0.8405], ["Si", 0.7328, 0.9576, 0.3528], ["O", 0.3757, 0.0819, 0.8274], ["O", 0.8502, 0.954, 0.4862], ["O", 0.5903, 0.1612, 0.7742], ["Si", 0.2564, 0.2048, 0.6747], ["Si", 0.4971, 0.1212, 0.4654], ["O", 0.9064, 0.6214, 0.6881], ["O", 0.079, 0.655, 0.6144], ["Si", 0.862, 0.2577, 0.3405], ["O", 0.7405, 0.8864, 0.3029], ["O", 0.2577, 0.2134, 0.7996], ["O", 0.451, 0.3431, 0.4125], ["O", 0.9922, 0.3386, 0.304], ["O", 0.6875, 0.6981, 0.548], ["O", 0.7052, 0.6407, 0.3195], ["Si", 0.394, 0.6474, 0.3005], ["O", 0.274, 0.0836, 0.6531], ["O", 0.8277, 0.3231, 0.478], ["Si", 0.5899, 0.6872, 0.6606], ["O", 0.699, 0.4579, 0.3787], ["Si", 0.5594, 0.3153, 0.3849], ["O", 0.6889, 0.392, 0.8241], ["Si", 0.4518, 0.9225, 0.3234], ["O", 0.9793, 0.1102, 0.5643], ["Si", 0.5854, 0.2053, 0.2925], ["Si", 0.8537, 0.9313, 0.7744], ["O", 0.4422, 0.6349, 0.5324], ["Si", 0.7804, 0.0482, 0.6943], ["O", 0.3989, 0.3092, 0.6999], ["O", 0.6261, 0.297, 0.2438], ["Si", 0.4023, 0.7534, 0.7795], ["Si", 0.1174, 0.1523, 0.7719], ["O", 0.1613, 0.5229, 0.364], ["O", 0.6146, 0.9777, 0.7002], ["O", 0.1871, 0.4351, 0.5271], ["O", 0.3046, 0.7232, 0.4245], ["Si", 0.1846, 0.3997, 0.6379], ["O", 0.1314, 0.817, 0.4207], ["O", 0.9448, 0.5642, 0.4404], ["O", 0.8488, 0.1142, 0.3534], ["O", 0.8268, 0.9468, 0.7178], ["O", 0.5454, 0.347, 0.6188], ["O", 0.5213, 0.7338, 0.7999], ["O", 0.2587, 0.608, 0.7801], ["Si", 0.0675, 0.8831, 0.546], ["O", 0.5848, 0.9455, 0.3535], ["Si", 0.4357, 0.0421, 0.782], ["O", 0.4149, 0.6339, 0.3582], ["O", 0.201, 0.9005, 0.5769], ["O", 0.673, 0.5679, 0.8817], ["Si", 0.9358, 0.4182, 0.4386], ["H", 0.9339, 0.3717, 0.2454], ["H", 0.8391, 0.8366, 0.2269], ["H", 0.2629, 0.3281, 0.3584], ["H", 0.766, 0.612, 0.2113], ["H", 0.9526, 0.7548, 0.8285], ["H", 0.7712, 0.6211, 0.877], ["H", 0.9479, 0.6204, 0.8379], ["H", 0.2433, 0.1827, 0.9169]]}, "structure_after_r2scan": {"lattice_angstrom": [[11.424, 0.0, 0.0], [-5.712, 9.894, 0.0], [0.0, 0.0, 27.77]], "sites_fractional": [["W", 0.1007, 0.5831, 0.047], ["Se", 0.7678, 0.2501, 0.9872], ["Se", 0.767, 0.2496, 0.1075], ["W", 0.2675, 0.9168, 0.0471], ["Se", 0.9338, 0.5829, 0.9869], ["Se", 0.9351, 0.5833, 0.1073], ["W", 0.0997, 0.0819, 0.0475], ["Se", 0.7677, 0.75, 0.9873], ["Se", 0.7676, 0.7494, 0.1071], ["W", 0.2675, 0.4182, 0.0474], ["Se", 0.9342, 0.0833, 0.9871], ["Se", 0.934, 0.0831, 0.1076], ["W", 0.4347, 0.7499, 0.0471], ["Se", 0.1005, 0.4164, 0.987], ["Se", 0.1007, 0.4172, 0.1076], ["W", 0.4345, 0.2488, 0.0472], ["Se", 0.1006, 0.9161, 0.9869], ["Se", 0.1009, 0.916, 0.1075], ["W", 0.6003, 0.5823, 0.0471], ["Se", 0.2672, 0.2505, 0.9884], ["Se", 0.2675, 0.2501, 0.1072], ["W", 0.7677, 0.9169, 0.0472], ["Se", 0.4345, 0.5833, 0.9869], ["Se", 0.4346, 0.5837, 0.1075], ["W", 0.6006, 0.083, 0.0471], ["Se", 0.2678, 0.7501, 0.9869], ["Se", 0.2676, 0.7498, 0.1071], ["W", 0.7676, 0.4167, 0.0474], ["Se", 0.4342, 0.0828, 0.9867], ["Se", 0.4342, 0.0827, 0.1075], ["W", 0.9348, 0.7497, 0.0472], ["Se", 0.6005, 0.4154, 0.9873], ["Se", 0.5994, 0.4149, 0.1071], ["W", 0.9344, 0.25, 0.0474], ["Se", 0.6013, 0.9167, 0.987], ["Se", 0.6008, 0.9166, 0.1073], ["Si", 0.7987, 0.582, 0.3375], ["O", 0.2428, 0.299, 0.6317], ["O", 0.0869, 0.4426, 0.4517], ["Si", 0.0699, 0.6953, 0.6703], ["Si", 0.1583, 0.432, 0.323], ["O", 0.7775, 0.7866, 0.791], ["O", 0.6626, 0.49, 0.7002], ["O", 0.2822, 0.5512, 0.6096], ["O", 0.7949, 0.5837, 0.5958], ["Si", 0.735, 0.3158, 0.7892], ["O", 0.4022, 0.7963, 0.2936], ["O", 0.855, 0.1929, 0.7282], ["O", 0.2634, 0.7067, 0.5459], ["Si", 0.7961, 0.8439, 0.4468], ["O", 0.8916, 0.7757, 0.4424], ["Si", 0.7486, 0.2516, 0.5231], ["Si", 0.7152, 0.4213, 0.6008], ["O", 0.8211, 0.0401, 0.8041], ["O", 0.5188, 0.2655, 0.3319], ["Si", 0.7735, 0.4421, 0.2375], ["Si", 0.5783, 0.6399, 0.5097], ["Si", 0.0038, 0.0873, 0.5074], ["O", 0.5344, 0.7851, 0.6405], ["O", 0.7374, 0.2444, 0.3134], ["Si", 0.9254, 0.1907, 0.5966], ["O", 0.9504, 0.8526, 0.5823], ["O", 0.6118, 0.1232, 0.503], ["O", 0.0513, 0.7465, 0.5249], ["O", 0.8875, 0.4099, 0.2174], ["O", 0.7519, 0.7605, 0.6414], ["O", 0.1244, 0.6156, 0.7035], ["Si", 0.183, 0.3797, 0.4734], ["Si", 0.3005, 0.5867, 0.5517], ["O", 0.2818, 0.3094, 0.4835], ["O", 0.3491, 0.9234, 0.3626], ["O", 0.1846, 0.3137, 0.3429], ["Si", 0.7984, 0.4801, 0.6954], ["O", 0.3989, 0.9278, 0.6517], ["O", 0.147, 0.1648, 0.7126], ["O", 0.5853, 0.2156, 0.417], ["O", 0.7818, 0.7653, 0.2349], ["Si", 0.3068, 0.6041, 0.4002], ["O", 0.9432, 0.7359, 0.8681], ["Si", 0.4933, 0.8735, 0.6732], ["O", 0.395, 0.756, 0.7166], ["O", 0.7896, 0.3946, 0.6472], ["O", 0.5415, 0.4867, 0.499], ["O", 0.7515, 0.5341, 0.1989], ["Si", 0.9817, 0.7152, 0.4186], ["O", 0.0251, 0.0045, 0.7844], ["O", 0.1009, 0.0177, 0.5121], ["Si", 0.3363, 0.1957, 0.8435], ["O", 0.643, 0.7334, 0.4628], ["O", 0.5357, 0.6721, 0.2722], ["O", 0.0578, 0.2516, 0.786], ["O", 0.2222, 0.1169, 0.8835], ["Si", 0.696, 0.7512, 0.2838], ["O", 0.2317, 0.4656, 0.6953], ["Si", 0.6216, 0.6834, 0.7767], ["O", 0.8914, 0.3631, 0.3872], ["O", 0.3863, 0.9829, 0.4549], ["O", 0.0364, 0.3308, 0.6238], ["O", 0.7774, 0.9008, 0.3963], ["Si", 0.8964, 0.1965, 0.7849], ["O", 0.4586, 0.34, 0.8611], ["O", 0.3698, 0.0339, 0.7311], ["Si", 0.2971, 0.8653, 0.4163], ["O", 0.5052, 0.5434, 0.6458], ["O", 0.9415, 0.6862, 0.3619], ["O", 0.3131, 0.5002, 0.4378], ["O", 0.5985, 0.6948, 0.72], ["O", 0.2701, 0.5266, 0.2827], ["Si", 0.531, 0.425, 0.6658], ["O", 0.8218, 0.2089, 0.5632], ["O", 0.4531, 0.225, 0.4918], ["O", 0.8221, 0.5171, 0.2897], ["O", 0.8471, 0.2858, 0.8139], ["O", 0.4297, 0.9048, 0.7948], ["Si", 0.2419, 0.5941, 0.7217], ["O", 0.1544, 0.8518, 0.6852], ["Si", 0.3033, 0.9796, 0.6783], ["O", 0.0474, 0.2183, 0.4751], ["O", 0.8358, 0.0882, 0.64], ["O", 0.5757, 0.5349, 0.796], ["O", 0.4989, 0.0543, 0.287], ["O", 0.7127, 0.3528, 0.5516], ["Si", 0.1598, 0.7506, 0.565], ["Si", 0.8007, 0.7271, 0.5906], ["Si", 0.4317, 0.3472, 0.4718], ["O", 0.8119, 0.4105, 0.7434], ["Si", 0.6024, 0.4624, 0.8427], ["Si", 0.7423, 0.9725, 0.3535], ["O", 0.3877, 0.0935, 0.8256], ["O", 0.8618, 0.9645, 0.4866], ["O", 0.6056, 0.1708, 0.7741], ["Si", 0.2668, 0.2152, 0.6735], ["Si", 0.5068, 0.134, 0.466], ["O", 0.9184, 0.635, 0.6894], ["O", 0.0889, 0.6683, 0.6149], ["Si", 0.8721, 0.2731, 0.3408], ["O", 0.7461, 0.9021, 0.3032], ["O", 0.2714, 0.2243, 0.7961], ["O", 0.4632, 0.3573, 0.4136], ["O", 0.0022, 0.3554, 0.3045], ["O", 0.6962, 0.7101, 0.5498], ["O", 0.7216, 0.6625, 0.3224], ["Si", 0.408, 0.6589, 0.3018], ["O", 0.2866, 0.0952, 0.652], ["O", 0.839, 0.3316, 0.4788], ["Si", 0.6018, 0.6979, 0.6616], ["O", 0.7092, 0.4692, 0.3778], ["Si", 0.5698, 0.3277, 0.3853], ["O", 0.6925, 0.396, 0.8256], ["Si", 0.462, 0.9333, 0.3251], ["O", 0.9912, 0.1226, 0.5641], ["Si", 0.5925, 0.2156, 0.2935], ["Si", 0.8643, 0.9423, 0.7752], ["O", 0.4525, 0.6483, 0.5327], ["Si", 0.7908, 0.0592, 0.6948], ["O", 0.4087, 0.3196, 0.6991], ["O", 0.6269, 0.3021, 0.2444], ["Si", 0.4128, 0.7635, 0.7795], ["Si", 0.1286, 0.1634, 0.7704], ["O", 0.1734, 0.5382, 0.3651], ["O", 0.6248, 0.9889, 0.6999], ["O", 0.1972, 0.4454, 0.5284], ["O", 0.3185, 0.7371, 0.426], ["Si", 0.1953, 0.4106, 0.6376], ["O", 0.141, 0.8259, 0.4222], ["O", 0.9518, 0.5745, 0.4427], ["O", 0.858, 0.1292, 0.3538], ["O", 0.8352, 0.957, 0.7186], ["O", 0.5591, 0.3596, 0.6189], ["O", 0.5309, 0.7438, 0.8004], ["O", 0.2697, 0.618, 0.7798], ["Si", 0.0776, 0.895, 0.5459], ["O", 0.5936, 0.9586, 0.3566], ["Si", 0.4498, 0.0543, 0.7811], ["O", 0.4278, 0.6454, 0.3597], ["O", 0.2113, 0.912, 0.5765], ["O", 0.6744, 0.5688, 0.8852], ["Si", 0.9464, 0.4303, 0.4395], ["H", 0.9368, 0.3902, 0.2413], ["H", 0.8049, 0.8406, 0.214], ["H", 0.27, 0.3354, 0.3572], ["H", 0.7695, 0.6235, 0.2088], ["H", 0.0128, 0.8215, 0.8556], ["H", 0.77, 0.6365, 0.8814], ["H", 0.9851, 0.6805, 0.8701], ["H", 0.2251, 0.1602, 0.9139]]}, "definitions": "The barrier for holes is the channel's valence edge less the insulator's, and that for electrons is the insulator's conduction edge less the channel's. By our own rule, the glass's valence edge passes over one filled level for every 20 anions, which in oxides usually puts it 0.2 to 0.7 eV under the highest, and with nitrogen can put it further. Its conduction edge passes over up to as many empty levels that are spread over fewer than ten atoms.", "run_times": ["r²SCAN and HSE06 on the channel in our DFT code, 2 runs (3 to 12 atoms): 24 to 45 s each on 16 vCPUs (AMD EPYC, Intel Xeon).", "melt, quench and vibrations of the glass with PET-MAD, 6 runs (117 atoms): 2,438 to 2,602 s each on 4 vCPUs (AMD EPYC).", "r²SCAN relaxation of the glass in our DFT code, 6 runs (117 atoms): 114 to 294 s each on 16 vCPUs (AMD EPYC, Intel Xeon).", "levels of the glass in our DFT code, once with HSE06 and twice with dielectric-dependent PBE0, 6 runs (117 atoms): 205 to 374 s each on 16 vCPUs (AMD EPYC, Intel Xeon).", "melt and quench of the film with PET-MAD, 16 runs (150 atoms): 1,723 to 2,804 s each on 4 vCPUs (AMD EPYC).", "relaxation of the sheet on the film with PET-MAD and D3, 16 runs (186 atoms): 330 to 785 s each on 4 vCPUs (AMD EPYC).", "r²SCAN+rVV10 relaxation of the stack in our DFT code, 16 runs (186 atoms): 70 to 357 s each on 16 vCPUs (AMD EPYC, Intel Xeon)."]}